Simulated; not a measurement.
{"formula": "K2VH2F8", "space_group": "P2_1/c", "property": "band gap", "method": {"name": "HSE06, without phonons or spin–orbit coupling", "program": "dft", "known_error": "In our tests on 44 magnetic insulators of 3d metals, HSE06 missed the measured gap, mostly an edge of absorption, by 0.7 eV on average, and was usually too wide."}, "notes": ["Excitations within a partly filled d shell can absorb light far below this gap.", "Coordinates of k are in the reciprocal axes of the conventional cell.", "The remaining notes are on the crystal's structure and ground state.", "r²SCAN+U can choose the wrong magnetic order, or give one to a crystal that really has none.", "A U can give moments to a compound with one d electron that really has none, as it does the metal SrVO₃, and VO₂, whose ions really pair."], "caution": "The crystal's structure or ground state is in some doubt; see the notes after the results.", "values": {"band_gap_eV": 3.45, "gap_type": "direct", "valence_top_at": "zone-boundary point k = (0.5, 0, 0)", "conduction_bottom_at": "zone-boundary point k = (0.5, 0, 0)", "least_direct_gap_eV": 3.45, "sizes_of_the_largest_moments_within_atomic_spheres_μB": {"V": 0.77}}, "structure": {"cell": {"a": 5.242, "b": 7.974, "c": 8.534, "beta": 92.25}, "sites": [["K", "4e", 0.4271, 0.1866, 0.7104], ["V", "2a", 0, 0, 0], ["H", "4e", 0.1357, 0.6652, 0.0534], ["F", "4e", 0.0926, 0.2278, 0.9648], ["F", "4e", 0.1714, 0.0046, 0.1906], ["F", "4e", 0.2835, 0.5684, 0.4017], ["F", "4e", 0.2986, 0.6077, 0.0611]], "relaxed_in": "r²SCAN+U (U = 1 eV on V)", "starting_structure": "a guess, made by putting other elements into another crystal's structure, and relaxing or resizing it with learned potentials"}, "ground_state": {"method": "r²SCAN+U", "program": "dft", "energy_above_hull_meV_per_atom": 0, "band_gap_eV": 1.54, "magnetic_order": "ferromagnetic", "kind_of_order_is_decided_in_this_method": false}, "notes_on_the_results": {"notes": ["Both edges belong to the majority spin.", "The conduction bands are as low at Γ, to within 0.01 eV.", "The remaining notes are on the crystal's structure and ground state.", "The magnetic order is undecided, since the lowest states are too close to rank with confidence."]}, "run_times": {"this_property": ["HSE06 single point with band energies (26 atoms, 24 k-points, bands at 5 k-points, spin-polarised): 1.7 min on 16 vCPUs (Intel Xeon)."]}}